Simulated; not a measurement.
{"formula": "La4CoBi", "space_group": "C2/m", "property": "electric field gradients and quadrupole couplings", "method": {"name": "r²SCAN", "program": "dft", "known_error": "In our tests on 74 crystals, 83 quadrupole couplings of various elements lay typically 10% from the measured ones, and within 25% four times in five, though small ones can be far off."}, "notes": ["The gradients are for atoms at rest. Vzz is the tensor's principal value of largest size. A coupling is the size of eQVzz/h, for the isotope's tabulated quadrupole moment Q (Stone, IAEA, INDC(NDS)-0833, 2021, and for Bi arXiv:2503.19488). A site's number counts its element's sites in the structure's order. The gradients are calculated with harder PAW data than usual, which can change the gradients at elements other than Bi by about a tenth.", "Spin–orbit coupling is left out, which can move the gradients at and beside Bi. In our tests it moved some heavy elements' by next to nothing, and Bi's in Bi₂Se₃ by over half.", "At La1, La2, La3 and Co, a coarser mesh of k-points may change the gradient by up to a quarter, or by 0.04 × 10²¹ V/m² where it is small.", "The remaining notes are on the crystal's structure and ground state.", "r²SCAN puts the magnetic metals Cr, Fe and Co too low in energy beside many of their compounds, so one that has been made can seem unstable, most of all where that element is among its competing phases."], "caution": "Some of these results are doubtful; see the notes after them.", "structure": {"cell": {"a": 17.087, "b": 7.124, "c": 6.379, "beta": 107.26}, "sites": [["La", "4g", 0, 0.2478, 0], ["La", "4i", 0.2992, 0, 0.8154], ["La", "8j", 0.1143, 0.2491, 0.5931], ["Co", "4i", 0.4655, 0, 0.656], ["Bi", "4i", 0.1941, 0, 0.2099]], "relaxed_in": "r²SCAN", "starting_structure": "a calculated one from the Alexandria database"}, "values": {"sites": {"La1": {"Vzz_1e21_V_per_m2": -6.82, "asymmetry": 0.36, "isotope": "139La", "quadrupole_coupling_size_MHz": 34.0, "highest_NQR_line_MHz": 7.18}, "La2": {"Vzz_1e21_V_per_m2": -11.6, "asymmetry": 0.91, "isotope": "139La", "quadrupole_coupling_size_MHz": 58.0, "highest_NQR_line_MHz": 11.3}, "La3": {"Vzz_1e21_V_per_m2": 15.7, "asymmetry": 0.35, "isotope": "139La", "quadrupole_coupling_size_MHz": 78.2, "highest_NQR_line_MHz": 16.6}, "Co": {"Vzz_1e21_V_per_m2": -10.6, "asymmetry": 0.28, "isotope": "59Co", "quadrupole_coupling_size_MHz": 108, "highest_NQR_line_MHz": 22.9}, "Bi": {"Vzz_1e21_V_per_m2": 18.6, "asymmetry": 0.41, "Vzz_axis": "towards a neighbouring La", "isotope": "209Bi", "quadrupole_coupling_size_MHz": 189, "highest_NQR_line_MHz": 31.1}}}, "ground_state": {"method": "r²SCAN", "program": "dft", "energy_above_hull_meV_per_atom": 88, "magnetic_order": "none"}, "notes_on_the_results": {"notes": ["By Löwdin's projections, Bi's p orbital along the axis of Vzz holds 1.22 electrons, and the two across it 1.25 each on average. These counts move charge from anions to cations, so they compare only between sites with like neighbours, and to about 0.03 electron. In our tests an imbalance of under 0.2 electron followed the gradient poorly.", "Where the asymmetry is near 1, Vzz's sign and axis say little."]}, "run_times": {"this_property": ["r²SCAN single point with electric field gradients, 2 runs (12 atoms, 800 eV cutoff): 55 s (243 k-points) and 92 s (540 k-points) on 16 vCPUs.", "r²SCAN single point (12 atoms, 243 k-points): 31 s on 16 vCPUs (AMD EPYC).", "Together these used 47 vCPU-minutes."]}}